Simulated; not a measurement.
{"material": "Fm-3m TaC(100) on P4₂/mnm RuO₂(110)", "family": "joints between two conductors", "design": {"substrate": "RuO2", "film": "TaC", "fit": 1}, "method": "One abrupt interface between two stoichiometric slabs in vacuum, at 0 K, with the film strained to the substrate. Indices are on the axes of each space group's standard setting. Each crystal was relaxed beforehand in r²SCAN+rVV10 in VASP. The learned potential PET-MAD ranked its faces and endings, and with D3 chose the arrangement, and but for magnetic metals and some other magnets set the film's thinning and inner displacements and each slab's far face, which DFT holds as they are. r²SCAN+rVV10 in our DFT code (PAW, 480 eV, dipole correction) relaxed up to 6 Å on each side of the interface, and the same atoms of each slab alone, for up to three pairs of endings. The values are those of the pair with the highest work of separation less the cost of its two cuts, which is the potential's less what the bare slabs gain in DFT.", "check_against_measurements": {"summary": "The works were compared with published values for 30 pairs. The 6 pairs of solid elements, whose values rest on estimated surface energies, were 0.27 J/m² off (root mean square), but the 24 of a metal on a carbide, nitride or boride, mostly measured as liquid drops and then raised by 28% (the median by which the solid metals' calculated surface energies exceed their liquids' measured surface tensions), were 1.3 J/m² too high on average, and their differences hardly beat predicting none (1.15 against 1.26 J/m²). The work functions of 41 faces, nearly all of elements, were 0.31 eV off, and 0.11 eV too low on average. Works between other compounds, and the distance, are unchecked. About a fifth of the library was added after this comparison: most of its magnets, ordered alloys and semimetals, every crystal of over 24 atoms, and those with Pr, Nd or a noble gas.", "properties": {"work of separation": {"bar": "missed, with an error in a change of 1.18 J/m², against a bar of 0.45 and 1.44 for predicting no change", "least_change_taken_as_resolved": "1.45 J/m²"}, "contact potential": {"bar": "missed, with an error in a change of 0.41 eV, against a bar of 0.30 and 0.82 for predicting no change", "least_change_taken_as_resolved": "0.45 eV"}}}, "warnings": ["Nothing tests how far the two crystals would react in time, or whether this interface could be grown. Other faces, endings or oxygen contents can give very different values."], "substrate": {"formula": "RuO2", "space_group": "P4_2/mnm", "lattice_lengths_A": [4.469, 4.469, 3.11], "face": "(110)", "cells_in_the_ending": 1, "outer_planes_before_relaxing": "O, Ru₂O₂ at 1.2 Å, O at 2.5 Å", "on_the_relaxed_bare_face": "each element's outermost atom lies at a depth of 0.0 Å for O and 1.1 Å for Ru", "bare_work_function_eV": 5.46}, "film": {"formula": "TaC", "space_group": "Fm-3m", "lattice_lengths_A": [4.455, 4.455, 4.455], "face": "(100)", "cells_in_the_ending": 1, "outer_planes_before_relaxing": "TaC, TaC at 2.2 Å", "on_the_relaxed_bare_face": "each element's outermost atom lies at a depth of 0.0 Å for C and 0.2 Å for Ta", "note": "The lattice lengths are the unstrained crystal's, and the bare levels the strained film's.", "bare_work_function_eV": 3.65}, "fit": "2 cells of TaC(100) on 1 of RuO₂(110), with [011] along [001], in 19.7 Å² and 48 atoms; the film is strained by +0.3% and −1.3% in the plane and +0.3% along its normal", "values": {"work_of_separation_J_per_m2": 2.36, "shortest_distance_across_A": 1.91, "contact_potential_eV": -1.82}, "standard_errors": {}, "definitions": {"work_of_separation_J_per_m2": "The energy to part the interface into two relaxed slabs, with the film still strained.", "shortest_distance_across_A": "The shortest distance between an atom of the substrate and one of the film.", "contact_potential_eV": "The film's work function less the substrate's, on the bare faces that join."}, "search": ["the learned potential PET-MAD, with D3's dispersion, relaxed 32 placings, and has a work of separation of 2.27 J/m² for this one", "RuO₂ ends, before relaxing and in one cell of its face, in O, Ru₂O₂ at 1.2 Å, O at 2.5 Å", "TaC ends, before relaxing and in one cell of its face, in TaC, TaC at 2.2 Å"], "other_endings": [], "bonding": "shortest distance across 1.91 Å (Ta–O, the film's atom first); contacts within 1.17 times their covalent radii and 0.7 Å of both atoms' shortest: Ta–O 5.1 per nm² at 1.91 Å, Ta–Ru 5.1 per nm² at 3.62 Å", "structure": {"cell_A": [[3.11, 0.0, 0.0], [0.0, 6.32, 0.0], [0.0, 0.0, 38.4]], "symbols": "O Ru Ru O O O O Ru Ru O O O O Ru Ru O O O O Ru Ru O O O Ta C Ta C Ta C Ta C Ta C Ta C Ta C Ta C Ta C Ta C Ta C Ta C", "substrate_atoms": 24, "positions_from_the_learned_potential_A": [[3.11, 0.0, 6.57], [0.0, 3.16, 7.84], [1.55, 0.0, 7.66], [1.56, 1.96, 7.69], [1.56, 4.36, 7.69], [0.0, 0.0, 8.95], [3.11, 3.16, 9.71], [0.0, 0.0, 10.89], [1.55, 3.16, 10.92], [1.56, 5.1, 10.91], [1.56, 1.22, 10.91], [0.0, 3.16, 12.14], [0.0, 0.0, 12.84], [0.0, 3.16, 14.08], [1.55, 6.32, 14.07], [1.56, 1.94, 14.08], [1.55, 4.38, 14.07], [0.0, 0.0, 15.29], [3.11, 3.16, 16.02], [0.0, 0.0, 17.18], [1.56, 3.16, 17.22], [1.56, 5.1, 17.27], [1.56, 1.22, 17.27], [0.0, 3.16, 18.55], [1.56, 4.74, 31.6], [0.01, 3.16, 31.83], [0.0, 6.32, 29.47], [1.56, 4.74, 29.54], [1.56, 4.74, 27.29], [0.0, 6.32, 27.29], [3.11, 0.0, 25.03], [1.55, 4.74, 25.08], [1.56, 4.67, 22.87], [0.0, 6.32, 22.81], [0.0, 0.01, 20.76], [1.56, 4.77, 20.57], [1.56, 1.58, 31.6], [0.01, 6.32, 31.83], [0.0, 3.16, 29.47], [1.56, 1.58, 29.54], [1.56, 1.58, 27.29], [0.0, 3.16, 27.29], [0.0, 3.16, 25.06], [1.55, 1.58, 25.08], [1.56, 1.64, 22.88], [0.0, 3.16, 22.8], [0.0, 3.17, 20.45], [1.56, 1.56, 20.57]], "relaxed_positions_A": [[3.11, 0.0, 6.57], [0.0, 3.16, 7.84], [1.55, 0.0, 7.66], [1.56, 1.96, 7.69], [1.56, 4.36, 7.69], [0.0, 0.0, 8.95], [3.11, 3.16, 9.71], [0.0, 0.0, 10.89], [1.55, 3.16, 10.92], [1.56, 5.1, 10.91], [1.56, 1.22, 10.91], [0.0, 3.16, 12.14], [0.0, 0.0, 12.84], [-0.0, 3.16, 14.08], [1.56, 6.32, 14.07], [1.55, 1.93, 14.08], [1.55, 4.39, 14.08], [0.0, -0.0, 15.28], [3.11, 3.16, 16.02], [0.0, 0.0, 17.16], [1.56, 3.16, 17.22], [1.56, 5.09, 17.25], [1.56, 1.23, 17.25], [0.0, 3.16, 18.56], [1.56, 4.74, 31.63], [0.01, 3.16, 31.86], [0.0, 6.32, 29.49], [1.56, 4.74, 29.57], [1.56, 4.74, 27.32], [0.0, 6.32, 27.32], [3.11, 0.0, 25.04], [1.56, 4.74, 25.11], [1.56, 4.67, 22.89], [0.0, 6.32, 22.83], [0.0, -0.0, 20.78], [1.56, 4.76, 20.61], [1.56, 1.58, 31.63], [0.01, 6.32, 31.86], [0.0, 3.16, 29.49], [1.56, 1.58, 29.57], [1.56, 1.58, 27.32], [0.0, 3.16, 27.32], [0.0, 3.16, 25.07], [1.56, 1.57, 25.11], [1.56, 1.65, 22.89], [0.0, 3.16, 22.81], [0.0, 3.16, 20.46], [1.56, 1.55, 20.61]], "largest_force_eV_per_A": 0.053}, "run_times": ["structure search with the learned potential PET-MAD and D3 (48 atoms): 90 s on 16 vCPUs (AMD EPYC).", "r²SCAN+rVV10 relaxation of a slab in our DFT code, 3 runs (24 to 48 atoms): 34 to 152 s each on 16 vCPUs (AMD EPYC, Intel Xeon).", "r²SCAN+rVV10 single point of a slab in our DFT code, 3 runs (24 to 48 atoms): 14 to 65 s each on 16 vCPUs (AMD EPYC, Intel Xeon)."]}